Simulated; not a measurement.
{"formula": "Ga4Bi3As", "space_group": "P-43m", "property": "plasma frequency and Fermi velocity", "method": {"name": "r²SCAN+rVV10", "program": "The DFT code and BoltzTraP2 26.3.1", "known_error": "In our tests on 28 metals, its plasma frequencies missed the measured ones by 13% in the median and were mostly too high, most of all in the magnets Fe and FeSn, at 1.7 and 2.6 times the measured."}, "notes": ["BoltzTraP2 interpolated the bands from 110 irreducible k-points. The sums over the Fermi surface are at 300 K, without spin–orbit coupling. The plasma frequency is Drude's, unscreened. All electrons are taken to have one mean free path λ, which isn't calculated. Correlations that make electrons heavier are left out."], "caution": "Some of these results are doubtful; see the notes after them.", "values": {"plasma_frequency_eV": 0.6, "rms_fermi_velocity_1e5_m_per_s": 3.6, "resistivity_times_mean_free_path_1e-16_ohm_m2": 544}, "structure": {"cell": {"a": 6.149}, "sites": [["Ga", "4e", 0.2368, 0.2368, 0.2368], ["Bi", "3c", 0, 0.5, 0.5], ["As", "1a", 0, 0, 0]], "relaxed_in": "r²SCAN+rVV10", "starting_structure": "a calculated one from the Open Quantum Materials Database"}, "ground_state": {"method": "r²SCAN+rVV10", "program": "dft", "energy_above_hull_meV_per_atom": 47, "magnetic_order": "none"}, "notes_on_the_results": {"notes": ["In this method it has few carriers, whose number rests on a slight overlap of the bands, so these figures are only rough.", "The remaining notes are on the crystal's structure and ground state.", "Spin–orbit coupling takes the ground state's density of states at the Fermi level from 0.03 to 0.06 per eV per atom."]}, "run_times": {"this_property": ["r²SCAN+rVV10 single point with band energies, 2 runs (8 atoms, 256 k-points): 14 s (bands at 28 k-points) and 22 s (bands at 56 k-points) on 4 vCPUs (AMD EPYC).", "r²SCAN+rVV10 single point with band energies, 3 runs (8 atoms, 256 k-points): from 13 s (bands at 110 k-points) to 23 s (bands at 320 k-points) on 16 vCPUs (AMD EPYC), summing to 53 s.", "BoltzTraP2, band interpolation and Boltzmann transport, 3 runs (8 atoms): from 3 s (3 bands, 28 irreducible k-points) to 4 s (6 bands, 110 irreducible k-points) on 4 vCPUs (AMD EPYC), summing to 11 s.", "Together these used 17 vCPU-minutes."]}}